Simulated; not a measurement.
{"formula": "C16H10Cu3N7S3", "space_group": "P1", "property": "effective masses", "method": {"name": "r²SCAN+rVV10 without spin–orbit coupling or phonons, as the bare bands' conductivity masses, averaged over each edge's carriers at 300 K", "program": "The DFT code and BoltzTraP2 26.3.1"}, "notes": ["A carrier's mass is the harmonic mean over directions.", "The distance to the next band is the least at one k-point, among the states within 0.1 eV of the edge.", "A density-of-states mass gives the effective density of states at 300 K, and can lie under the conductivity mass where a band isn't parabolic.", "Values are capped at 50 mₑ. A heavier mass is only rough, and the interpolation's noise can make it far too light.", "Coordinates of k are in the reciprocal axes of the conventional cell.", "The remaining notes are on the crystal's structure and ground state.", "r²SCAN+rVV10 puts Cu's and Ag's filled d levels too high, so such a compound's gap is typically 0.6 to 1.1 eV too narrow, and can close."], "caution": "Some of these results are doubtful; see the notes after them.", "values": {"electron_mass_mₑ": 14, "electron_masses_by_direction_mₑ": {"at 5° from a": 9.3, "at 13° from c": 15, "at 14° from the normal to the ac plane": 26}, "electron_density_of_states_mass_mₑ": 11, "effective_density_of_conduction_states_at_300_K_per_cm3": 9.8e+20, "conduction_bottom_at": "zone-boundary point k = (0, 0.5, 0.5)", "distance_to_the_next_conduction_band_eV": 0.15, "hole_mass_mₑ": 1.8, "hole_masses_by_direction_mₑ": {"at 13° from a": 0.88, "at 13° from the normal to the ab plane": 1.9, "normal to the ac plane": "over 50"}, "hole_density_of_states_mass_mₑ": 3.1, "effective_density_of_valence_states_at_300_K_per_cm3": 1.3e+20, "valence_top_at": "zone-boundary point k = (0.5, 0.5, 0)", "distance_to_the_next_valence_band_eV": 0.02}, "structure": {"cell": {"a": 5.733, "b": 8.286, "c": 10.066, "alpha": 86.91, "beta": 84.99, "gamma": 79.47}, "sites": [["Cu", "1a", 0, 0, 0], ["Cu", "1a", 0.0894, 0.117, 0.3281], ["Cu", "1a", 0.7651, 0.8466, 0.6511], ["C", "1a", 0.0105, 0.4853, 0.637], ["C", "1a", 0.222, 0.4033, 0.5721], ["C", "1a", 0.2476, 0.9685, 0.5972], ["C", "1a", 0.2845, 0.5108, 0.4704], ["C", "1a", 0.4882, 0.493, 0.3731], ["C", "1a", 0.5102, 0.5976, 0.2609], ["C", "1a", 0.5045, 0.4256, 0.8872], ["C", "1a", 0.5331, 0.8934, 0.9293], ["C", "1a", 0.6179, 0.2902, 0.9585], ["C", "1a", 0.6195, 0.0107, 0.2603], ["C", "1a", 0.6284, 0.4934, 0.7805], ["C", "1a", 0.6758, 0.3633, 0.3934], ["C", "1a", 0.7167, 0.5677, 0.1766], ["C", "1a", 0.8666, 0.4242, 0.7483], ["C", "1a", 0.8931, 0.4353, 0.2044], ["C", "1a", 0.9662, 0.2886, 0.8257], ["N", "1a", 0.1135, 0.6467, 0.4782], ["N", "1a", 0.3321, 0.9367, 0.9642], ["N", "1a", 0.418, 0.0618, 0.2892], ["N", "1a", 0.4437, 0.917, 0.6215], ["N", "1a", 0.8463, 0.222, 0.928], ["N", "1a", 0.8732, 0.3327, 0.3114], ["N", "1a", 0.9477, 0.6361, 0.5794], ["H", "1a", 0.0557, 0.4075, 0.1398], ["H", "1a", 0.1501, 0.2296, 0.8053], ["H", "1a", 0.1003, 0.7535, 0.4226], ["H", "1a", 0.3133, 0.2802, 0.5931], ["H", "1a", 0.3201, 0.4776, 0.9149], ["H", "1a", 0.3703, 0.7002, 0.2387], ["H", "1a", 0.5265, 0.233, 0.042], ["H", "1a", 0.5422, 0.5979, 0.7224], ["H", "1a", 0.6667, 0.2811, 0.4802], ["H", "1a", 0.7419, 0.6457, 0.0887], ["S", "1a", 0.8144, 0.8314, 0.8779], ["S", "1a", 0.9033, 0.9405, 0.2193], ["S", "1a", 0.9767, 0.0422, 0.5569]], "relaxed_in": "r²SCAN+rVV10", "starting_structure": "a measured one from the Crystallography Open Database"}, "ground_state": {"method": "r²SCAN+rVV10", "program": "dft", "energy_above_hull_meV_per_atom": 249, "magnetic_order": "none"}, "notes_on_the_results": {"notes": ["Holes, whose edge lies at the zone-boundary point k = (0.5, 0.5, 0): 0.88 mₑ at 13° from a, 1.93 at 13° from the normal to the ab plane and 57 normal to the ac plane, with a harmonic mean of 1.79. Their density-of-states mass, with all bands and valleys, is 3.06 mₑ. At the edge's own wavevector, the next band lies 0.12 eV lower. Among the states within 0.1 eV of the edge, that vertical distance falls to about 0.02 eV.", "HSE06 puts the conduction bottom at Γ, so the electrons' masses may differ from these.", "The gap of these bands, 1.43 eV, is well under HSE06's with spin–orbit coupling, 2.41, so their edges may be other states than the real ones, or have other shapes.", "The remaining notes are on the crystal's structure and ground state.", "Its volume ends 7% smaller than in the measured structure from which it began."], "on_the_method": {"known_error": "We have no test on bands as narrow as its electrons', whose masses depend strongly on the functional, and whose real carriers often hop as small polarons."}}, "run_times": {"this_property": ["r²SCAN+rVV10 single point with band energies, 5 runs (39 atoms, 24 k-points): from 25 s (bands at 58 k-points) to 78 s (bands at 320 k-points) on 16 vCPUs (AMD EPYC), summing to 5.4 min.", "BoltzTraP2, band interpolation and Boltzmann transport (39 atoms, 6 bands, 584 irreducible k-points): 8 s on 4 vCPUs (Intel Xeon).", "Together these used 86 vCPU-minutes."]}}